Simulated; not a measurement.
{"formula": "CuFeSe4", "space_group": "P2_1/c", "property": "relaxed structure and formation energy", "method": {"name": "r²SCAN", "program": "dft", "known_error": "On magnetic metals in our tests, it missed measured formation enthalpies by 0.08 eV per atom and volumes by 2% on average. Its competing phases and elements may have used any of our builds. Put on one zero, their energies agreed within 0.13 meV per atom in nine of ten, but about one magnetic run in fifty ended in another state."}, "notes": ["A learned potential took the relaxation's first steps, and DFT finished it. No distortion of lower symmetry was looked for, except any that an order of spins or orbitals brings, so the crystal may be unstable against one.", "The hull is built from a list of measured and predicted phases of these elements, in the same method. Most of those were relaxed by a learned potential and then loosely by DFT, which in a few left the potential's cell as it was.", "In our tests the cohesive energies of 22 transition metals missed by 0.4 eV per atom on average, and a compound carries its elements' errors in proportion.", "The states at the Fermi level are averaged over about 0.1 eV.", "A label such as Se1 counts that element's sites, in the structure's order.", "Our list of phases has no other structure of this formula, so none was compared.", "Without a U, r²SCAN can turn an insulating sulfide or selenide with moments into a metal, as r²SCAN did GaV₄S₈ in our tests, though most such metals had no gap in HSE06 either.", "r²SCAN can give a metal moments that are too large, or that the real one lacks, and can choose the wrong order."], "structure": {"cell": {"a": 6.18, "b": 6.101, "c": 6.124, "beta": 90.17}, "sites": [["Cu", "2a", 0, 0, 0], ["Fe", "2d", 0.5, 0, 0.5], ["Se", "4e", 0.1117, 0.1106, 0.3891], ["Se", "4e", 0.3965, 0.6194, 0.383]], "relaxed_in": "r²SCAN", "before_relaxation": {"source": "a guess, made by putting other elements into another crystal's structure, and relaxing or resizing it with learned potentials", "space_group": "P2_1/c", "cell": {"a": 6.007, "b": 5.937, "c": 5.917, "beta": 90.86}, "sites": [["Cu", "2a", 0, 0, 0], ["Fe", "2d", 0.5, 0, 0.5], ["Se", "4e", 0.1283, 0.1081, 0.3913], ["Se", "4e", 0.3975, 0.627, 0.3714]]}}, "values": {"formation_energy_eV_per_atom": -0.207, "energy_above_hull_meV_per_atom": 52, "cohesive_energy_eV_per_atom": 3.32, "band_gap_eV": 0.0, "states_at_fermi_level_per_eV_per_atom": 0.48, "unenhanced_sommerfeld_coefficient_mJ_per_K2_per_mol_of_atoms": 1.14, "density_g_per_cm3": 6.26, "volume_Å3_per_atom": 19.24, "magnetic_order": "antiferromagnetic", "kind_of_order_is_decided_in_this_method": true, "net_moment_μB_per_formula_unit": 0.0, "dimensions_of_bonding": 3, "is_polar": false, "nearest_neighbours_Å": {"Se–Se": 2.36, "Fe–Se": 2.51, "Cu–Se": 2.57}, "neighbours": {"Cu": "6 Se (4 at 2.57 and 2 at 2.66 Å) [CuSe₆ octahedron, angles 86 to 94°]", "Fe": "6 Se (2 at 2.51, 2 at 2.54 and 2 at 2.58 Å) [FeSe₆ octahedron, angles 85 to 95°]", "Se1": "1 Se at 2.36 Å, 2 Cu at 2.57 Å and 1 Fe at 2.58 Å", "Se2": "1 Se at 2.41 Å, 2 Fe at 2.51 and 2.54 Å and 1 Cu at 2.66 Å"}, "lowest_mixture_of_other_formulas": [{"formula": "CuFeSe2", "space_group": "P-42m", "share_of_atoms": 0.667, "formation_energy_eV_per_atom": -0.389, "structure_is_from": "our own calculations"}, {"formula": "Se", "share_of_atoms": 0.333}], "energy_above_that_mixture_meV_per_atom": 52}, "notes_on_the_results": {"notes": ["Through its 6 Se, Cu shares corners with 4 Cu (Cu–Se–Cu 115°) and 8 Fe. Through its 6 Se, Fe shares corners with 8 Cu and 4 Fe (Fe–Se–Fe 118°).", "The formation energy is relative to fcc Cu, ferromagnetic bcc Fe and trigonal Se."]}, "run_times": {"relaxation_and_ground_state": ["The learned potential PET-OMat, first guess at the structure, which DFT may not use (12 atoms): 8 s on 4 vCPUs (AMD EPYC).", "r²SCAN single point, 3 runs (12 atoms): from 21 s (36 k-points, spin-polarised) to 25 s (224 k-points, light settings) on 4 vCPUs (AMD EPYC), summing to 71 s.", "r²SCAN single point, 35 runs (spin-polarised): from 16 s (12 atoms, 240 k-points, light settings) to 7.3 min (48 atoms, 144 k-points) on 16 vCPUs (AMD EPYC), summing to 34 min.", "r²SCAN relaxation, 7 runs (spin-polarised): from 34 s (12 atoms, 180 k-points, 5 steps) to 7.0 min (48 atoms, 144 k-points, 4 steps) on 16 vCPUs (AMD EPYC), summing to 14 min.", "r²SCAN single point (24 atoms, 120 k-points, spin-polarised, light settings): 2.1 min on 16 vCPUs (AMD EPYC).", "r²SCAN single point with band energies (12 atoms, 392 k-points, bands at 482 k-points, spin-polarised): 91 s on 16 vCPUs (AMD EPYC).", "Together these used 14 vCPU-hours."]}}